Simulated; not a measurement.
{"formula": "TiMnPt2", "space_group": "P4/mmm", "property": "electric field gradients and quadrupole couplings", "method": {"name": "r²SCAN", "program": "dft", "known_error": "In our tests on 74 crystals, none a known magnet or with a U, 83 quadrupole couplings lay typically 10% from the measured ones, but small ones can be far off, and in four salts with nearly degenerate d orbitals Fe's Mössbauer splittings were mostly 1.6 to 3 times too large."}, "notes": ["The gradients are for atoms at rest. Vzz is the tensor's principal value of largest size. A coupling is the size of eQVzz/h, for the isotope's tabulated quadrupole moment Q (Stone, IAEA, INDC(NDS)-0833, 2021).", "Spin–orbit coupling is left out, which can move the gradients at and beside Pt. In our tests it moved some heavy elements' by next to nothing, and Bi's in Bi₂Se₃ by over half.", "The gradients are those of the magnetic state, whose order, uneven filling of the orbitals or slight distortion can give a site a gradient or an asymmetry that the structure's symmetry forbids. Where it makes a site's atoms differ, the largest is given. An NQR line leaves out the hyperfine field of that order, which would split it.", "The remaining notes are on the crystal's structure and ground state.", "r²SCAN can give a metal moments that are too large, or that the real one lacks, and can choose the wrong order."], "caution": "Some of these results are doubtful; see the notes after them.", "structure": {"cell": {"a": 3.949, "c": 3.798}, "sites": [["Ti", "1a", 0, 0, 0], ["Mn", "1c", 0.5, 0.5, 0], ["Pt", "2e", 0, 0.5, 0.5]], "relaxed_in": "r²SCAN", "starting_structure": "a calculated one from the Open Quantum Materials Database"}, "values": {"sites": {"Ti": {"Vzz_1e21_V_per_m2": 0.47, "asymmetry": 0.0, "isotope": "49Ti", "quadrupole_coupling_size_MHz": 2.79, "highest_NQR_line_MHz": 0.598}, "Mn": {"Vzz_1e21_V_per_m2": -0.18, "asymmetry": 0.0, "Vzz_axis": "along c", "isotope": "55Mn", "quadrupole_coupling_size_MHz": 1.45, "highest_NQR_line_MHz": 0.434}, "Pt": {"Vzz_1e21_V_per_m2": null}}}, "ground_state": {"method": "r²SCAN", "program": "dft", "energy_above_hull_meV_per_atom": 18, "magnetic_order": "ferrimagnetic"}, "notes_on_the_results": {"notes": ["In 10²¹ V/m², Vzz comes out as −4.74 (asymmetry 0.50) at Pt. That isn't given as a value, since it's what is left of large parts that cancel, on which our codes have disagreed.", "By Löwdin's projections, Mn's d orbitals hold 5.62 electrons, and dxy + dx²−y² − (dxz + dyz)/2 − dz² is +0.07, with z along the axis of Vzz. These counts move charge from anions to cations, so they compare only between sites with like neighbours, and to about 0.03 electron. A positive imbalance makes Vzz more positive, but uneven p orbitals, which aren't counted, often outweigh it.", "At Ti, a coarser mesh of k-points may change the gradient by up to a quarter, or by 0.04 × 10²¹ V/m² where it is small."]}, "run_times": {"this_property": ["r²SCAN single point with electric field gradients, 2 runs (4 atoms, spin-polarised): 42 s (6,656 k-points) and 59 s (16,464 k-points) on 16 vCPUs.", "r²SCAN single point (4 atoms, 3,528 k-points, spin-polarised): 2.8 min on 4 vCPUs (Intel Xeon).", "Together these used 38 vCPU-minutes."]}}